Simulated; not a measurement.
{"formula": "PaPuP2", "space_group": "R-3m", "property": "magnetic ground state among collinear orders", "method": {"name": "r²SCAN", "program": "dft", "known_error": "On compounds of Ce, Yb and the actinides in our tests, it told rightly whether a magnet has a net moment or is an antiferromagnet in 29 of 41, and gave moments to 30 of 43 that have no magnetic order."}, "notes": ["The moments are spins alone, and a site's is that within a sphere whose radius is about 0.4 of its atom's shortest bond.", "The values with spin–orbit coupling rest on a further run, with no atom moved and the spins started along c. All the others leave it out. A small change in an actinide's spin doesn't show that the coupling matters little.", "Few compounds of Pa have been made, so a missing competing phase is likelier than usual.", "A partly filled 5f shell has several states in r²SCAN, and a calculation can end in one that is up to 0.1 eV per atom above the lowest, with another gap and another ranking of the magnetic orders. In our tests, r²SCAN's volumes for metals with moments on plutonium ran from 6% too small to 10% too large.", "The moments on plutonium are the spins alone, without the orbital moment, which opposes the spin and is usually as large or larger. The real moments on plutonium, and their order, may be quite different, and in many such metals they vanish. With five 5f electrons plutonium's real moment is about 1 μB at most, and with six it is zero, so a larger spin here doesn't mean a larger real moment.", "The fillings of the 5f orbitals in these states weren't compared, so some of the difference between them may not be a coupling of the spins.", "DFT can miss strong correlation in the 5f bands of protactinium and plutonium, so the real states at the Fermi level may be quite different.", "r²SCAN can give a metal moments that are too large, or that the real one lacks, and can choose the wrong order."], "caution": "Some of these results are doubtful; see the notes after them.", "values": {"magnetic_order": "ferromagnetic", "kind_of_order_is_decided_in_this_method": true, "net_moment_μB_per_formula_unit": 4.92, "magnetisation_T": 0.63, "site_moments_μB": {"Pa": -0.18, "Pu": 4.72, "P": -0.05}, "spin_polarisation_at_fermi_level_percent": -45, "with_spin_orbit": {"sizes_of_spin_moments_μB": {"Pa": 0.07, "Pu": 4.48}, "net_spin_moment_μB_per_formula_unit": 4.8}, "without_it_on_the_same_k_points": {"sizes_of_spin_moments_μB": {"Pa": 0.18, "Pu": 4.72}, "net_spin_moment_μB_per_formula_unit": 4.92}, "list_of_orders": [{"order": "parallel spins", "energy_meV_per_magnetic_atom": 0}, {"order": "spins opposed in 1/3 of the Pu–Pu pairs at 3.98 Å, 2/3 at 6.89 Å and 1/6 at 7.00 Å", "energy_meV_per_magnetic_atom": 28}, {"order": "spins opposed in none of the Pu–Pu pairs at 3.98 Å, none at 6.89 Å and all at 7.00 Å", "energy_meV_per_magnetic_atom": 37}, {"order": "spins opposed in 2/3 of the Pu–Pu pairs at 3.98 Å, 2/3 at 6.89 Å and 2/3 at 7.00 Å", "energy_meV_per_magnetic_atom": 47}]}, "structure": {"cell": {"a": 3.98, "c": 19.816}, "sites": [["Pa", "3a", 0, 0, 0], ["Pu", "3b", 0, 0, 0.5], ["P", "6c", 0, 0, 0.252]], "relaxed_in": "r²SCAN", "starting_structure": "a calculated one from the Alexandria database"}, "ground_state": {"method": "r²SCAN", "program": "dft", "energy_above_hull_meV_per_atom": 0}, "notes_on_the_results": {"notes": ["By their coarse meshes of k-points, the list's energies can be several meV off.", "The polarisation is averaged over about 0.1 eV, and is negative since it favours the minority spin.", "This is the lowest state found from seven collinear starts. The list's distances and energies, per Pu, are from rougher runs with fewer k-points, on the structure relaxed from parallel spins. With the two compared states relaxed and with the full k-points, the best other state of short period (spins opposed in none of the pairs at 3.98 Å, none at 6.89 Å and all at 7.00 Å) lies 33 meV per Pu higher. An order that turns over less often, as with two layers up and two down, or unevenly, as with one spin in four, lies closer to parallel spins, at +22 meV per Pu with the full k-points, but isn't counted as the best other state. The list leaves out further states, from +54 up.", "Spin–orbit coupling takes the ground state's density of states at the Fermi level from 0.68 to 0.84 per eV per atom. So large a change may come from a sharp peak, and is then unreliable."]}}